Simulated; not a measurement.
{"formula": "Mg2SnF6", "space_group": "P-31m", "property": "Bader charges", "method": {"name": "r²SCAN, with Bader's analysis of the density", "program": "our DFT code", "known_error": "In our tests on over 100 crystals, our DFT code's and VASP's mean charges of an element differed by 0.01 e in the median, and by about 0.3 e at most, in perchlorates, where our DFT code's match a calculation with all the electrons."}, "notes": ["A Bader charge is not an oxidation state: in a salt it's usually smaller, and in an alloy it also counts how the atoms share the space.", "Our own script averages the atoms' charges, and gives any maximum of the density on a bond between two like atoms of a non-metal or metalloid to those atoms.", "The values leave out spin–orbit coupling.", "The remaining notes are on the crystal's structure and ground state.", "The gap of a halide in r²SCAN is typically 25 to 35% too narrow, by our tests."], "values": {"mean_charges_e": {"Mg": 1.79, "Sn": 1.71, "F": -0.88}, "mean_basin_volumes_Å3": {"Mg": 4.5, "Sn": 20.0, "F": 15.5}}, "structure": {"cell": {"a": 5.255, "c": 5.095}, "sites": [["Mg", "2c", "1/3", "2/3", 0], ["Sn", "1b", 0, 0, 0.5], ["F", "6k", 0.3669, 0, 0.2109]], "relaxed_in": "r²SCAN", "starting_structure": "a calculated one from the Alexandria database"}, "ground_state": {"method": "r²SCAN", "program": "our DFT code", "energy_above_hull_meV_per_atom": 64, "magnetic_order": "none"}, "run_times": {"this_property": ["Our DFT code, r²SCAN single point with Bader charges (9 atoms, 392 k-points): 7 s on 4 vCPUs (AMD EPYC)."]}}